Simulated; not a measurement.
{"material": "amorphous SiO₂/largely crystalline HfO₂ with an oxide layer of Li", "family": "dipole layers between amorphous silica and largely crystalline hafnia", "design": {"dopant": "Li", "codopant": null, "share": 50}, "added_cations_1e14_per_cm2": {"Li": 7.26}, "method": "Learned potentials made this structure. NEP89 quenched the two films, and PET-MAD relaxed them, and then, with every mass set to 25 u, melted the middle of the stack at 5000 K, held it at 3200 K for 4.5 ps, cooled it to 1400 K in 9 ps and then to 100 K, and relaxed it. r²SCAN at 500 eV (PAW, Γ point, dipole correction) then relaxed it for up to 12 steps, towards 0.12 eV/Å. Atoms tagged 0 stayed where the potentials put them, and those tagged 2 moved as one body. The undoped stacks' and crystalline oxides' values were calculated beforehand in the DFT code, with the same PAW files. A threshold shift is the vacuum step of a blank, which is the same stack with a layer of HfO₂, less this stack's.", "check_against_measurements": "This method missed its check: for six elements, differences between mean shifts were 0.32 V off, where 0.25 was allowed and predicting no change gives 0.44. That supports a large change's direction, and not its size. The other quantities are unchecked. No measured shift was compared for Li.", "limits": "There is no silicon channel, gate metal or fixed charge, and the layer was put at the interface by hand. The potentials have no explicit long-range electrostatics. PET-MAD's energies favour large dipoles more than r²SCAN's do, so it probably exaggerates differences between layers. The slab's free faces can set its gap. The melt's height is fixed by an assumed volume for each oxide, which the added thickness mostly repeats.", "note": "This is one small glass. Its step scatters from glass to glass by 0.6 to 1.2 V, depending on the layer, so only the mean of many is a prediction. A state's shares are as the DFT code divides it among the atoms, and another division would give other shares.", "zero_of_the_shifts": "The blank only adds HfO₂ to HfO₂, which should shift nothing, yet its vacuum step lies 0.26 ± 0.05 V from that of the stack with no layer, for an unknown cause. So the zero of these shifts is unsure by about that much, and those from the blank were mostly more negative than the measured ones.", "threshold_shift_of_all_cells_V": {"mean": -0.852, "standard_error": 0.079, "cells": 126, "mean_from_the_stack_with_no_layer": -0.586}, "r2SCAN": {"vacuum_step_hafnia_less_silica_eV": 1.042, "slab_gap_eV": 3.059, "highest_filled_state_shares": {"Si": 0.0, "O": 0.95, "Hf": 0.04, "Li": 0.01}, "lowest_empty_state_shares": {"Si": 0.25, "O": 0.68, "Hf": 0.0, "Li": 0.06}, "threshold_shift_V": -2.435, "largest_force_left_eV_per_angstrom": 0.774, "dopants": {"Li": {"effective_coordination_number": 2.49, "oxygen_bond_angstrom": 1.867, "share_of_its_oxygens_on_Si": 0.17, "share_of_its_oxygens_on_Hf": 0.92}}, "Si_O_Si_bridges": 47, "oxygens_on_one_Si": 2, "O_O_bonds": 0}, "structure_from_the_learned_potentials": {"cell_angstrom": [10.5, 10.5, 27.0], "elements": "Si O O O O O O O O O Si Si O Si O O O O O Si O O Si Si Si O O Si O O O O O Si Si Si Si O O O Si O Si O O Si O Si O O O O O O O Si Si O O Si O Si Si O O Si O O O O O Si Hf Hf O Hf Hf O O O Hf O Hf O O O O O O O O O O O Hf Hf O O O O O O O O O O O Hf O O O Hf O Hf Hf O Hf O O Hf O Hf Hf O O Hf O O Hf O O Hf Hf O Hf O O O Hf O Hf O O Hf O Li Li Li Li O Li Li Li Li O O", "tags": "010010000000111110100001100110100011110101010110101010110010011000011110111212122212222222211122112221121221121212111212122211122111212111121221111111111111", "positions_angstrom": [[1.001, 0.464, 6.008], [0.76, 9.266, 9.697], [0.733, 9.462, 5.382], [10.414, 1.648, 5.667], [2.751, 8.929, 11.256], [9.079, 9.995, 8.346], [3.467, 5.588, 7.221], [7.79, 6.24, 5.02], [2.524, 7.428, 5.395], [0.857, 7.606, 7.333], [3.625, 1.691, 6.472], [9.263, 5.832, 5.603], [9.109, 1.852, 12.051], [3.964, 9.36, 12.314], [6.248, 1.996, 12.104], [7.609, 4.088, 11.92], [5.302, 8.428, 11.955], [1.061, 4.887, 7.57], [0.68, 0.041, 11.979], [0.24, 6.236, 7.963], [2.949, 3.075, 6.959], [9.174, 3.035, 7.7], [0.988, 7.881, 5.731], [8.056, 5.356, 11.015], [2.324, 3.732, 11.007], [4.939, 6.402, 5.072], [7.831, 2.153, 5.642], [0.054, 1.457, 11.38], [0.342, 6.389, 9.557], [4.55, 7.909, 7.152], [4.823, 1.746, 9.895], [6.599, 3.22, 7.7], [0.977, 0.293, 7.614], [2.572, 4.368, 7.833], [7.685, 2.516, 11.524], [0.028, 10.444, 8.846], [0.471, 6.21, 11.162], [7.389, 8.999, 10.204], [10.41, 6.859, 5.011], [3.36, 9.13, 13.766], [3.802, 6.824, 6.187], [7.759, 2.35, 9.916], [9.294, 2.764, 6.076], [8.063, 4.844, 9.456], [5.089, 1.95, 5.804], [6.274, 7.912, 10.74], [2.654, 3.977, 9.429], [7.906, 3.385, 8.677], [1.154, 2.662, 11.465], [3.947, 0.714, 7.706], [4.147, 0.5, 12.172], [9.305, 6.053, 7.227], [10.362, 1.225, 9.799], [6.349, 5.993, 7.182], [1.705, 5.18, 11.547], [4.72, 1.841, 11.492], [7.565, 9.588, 8.676], [6.233, 4.165, 5.245], [0.578, 7.703, 11.824], [6.339, 5.727, 5.576], [6.504, 0.295, 8.45], [4.962, 0.421, 8.937], [1.16, 9.128, 11.271], [2.498, 0.951, 5.56], [7.126, 8.416, 7.657], [6.422, 2.822, 6.113], [9.533, 4.225, 5.351], [7.183, 6.666, 11.355], [5.591, 7.138, 9.461], [3.683, 3.14, 11.755], [4.6, 9.574, 9.642], [5.906, 7.376, 7.887], [1.845, 2.724, 17.766], [8.902, 2.769, 17.829], [9.834, 6.408, 15.045], [8.867, 6.995, 21.561], [5.393, 7.94, 17.833], [1.864, 8.249, 19.976], [3.685, 9.396, 18.371], [1.867, 0.274, 20.171], [3.616, 9.661, 20.46], [5.366, 8.249, 19.978], [6.997, 5.25, 16.45], [0.12, 5.845, 21.984], [3.616, 3.038, 21.931], [8.867, 5.522, 20.175], [0.116, 8.285, 21.933], [5.365, 2.998, 19.975], [7.112, 3.037, 21.93], [7.116, 8.287, 21.936], [3.618, 0.598, 21.985], [3.812, 5.21, 14.525], [8.874, 4.237, 16.392], [2.149, 9.218, 16.38], [3.617, 4.41, 20.46], [0.116, 9.66, 20.463], [3.578, 4.112, 18.232], [1.764, 4.034, 16.151], [0.117, 3.036, 21.929], [7.116, 0.598, 21.989], [1.867, 3.0, 19.975], [7.124, 9.382, 18.373], [0.141, 1.664, 17.972], [3.617, 5.847, 21.987], [1.94, 6.59, 16.251], [8.866, 8.249, 19.978], [5.368, 0.274, 20.171], [0.089, 0.096, 16.431], [3.63, 6.876, 18.115], [5.365, 5.524, 20.172], [5.385, 3.978, 16.323], [7.116, 9.66, 20.465], [1.949, 1.216, 16.151], [1.868, 6.994, 21.558], [5.372, 2.705, 17.874], [0.159, 4.153, 18.304], [7.108, 0.152, 16.754], [8.866, 0.273, 20.176], [5.409, 9.322, 16.392], [5.367, 1.745, 21.558], [6.901, 5.385, 14.502], [8.866, 1.745, 21.56], [5.366, 6.995, 21.561], [7.115, 5.848, 21.985], [3.595, 1.587, 18.108], [3.678, 0.105, 16.735], [7.135, 1.589, 18.162], [0.117, 0.597, 21.985], [1.868, 1.746, 21.558], [8.679, 9.208, 16.293], [0.233, 9.817, 14.676], [1.91, 7.941, 17.863], [7.115, 4.411, 20.46], [0.13, 9.412, 18.221], [0.118, 4.41, 20.459], [5.404, 1.28, 16.295], [5.302, 6.574, 16.313], [0.01, 6.874, 17.887], [8.888, 8.096, 17.92], [1.869, 5.524, 20.168], [0.182, 5.406, 16.495], [3.612, 8.288, 21.93], [8.866, 2.999, 19.976], [3.623, 5.385, 16.522], [7.326, 6.861, 17.717], [3.173, 8.698, 9.08], [1.85, 10.382, 14.131], [9.67, 8.292, 14.774], [2.371, 4.198, 14.309], [9.555, 5.601, 11.639], [5.288, 6.518, 14.364], [5.398, 4.178, 14.364], [2.25, 8.024, 14.888], [8.636, 5.507, 13.969], [8.813, 1.272, 16.284], [7.071, 4.1, 18.312]]}, "structure_after_r2SCAN": {"cell_angstrom": [10.5, 10.5, 27.0], "elements": "Si O O O O O O O O O Si Si O Si O O O O O Si O O Si Si Si O O Si O O O O O Si Si Si Si O O O Si O Si O O Si O Si O O O O O O O Si Si O O Si O Si Si O O Si O O O O O Si Hf Hf O Hf Hf O O O Hf O Hf O O O O O O O O O O O Hf Hf O O O O O O O O O O O Hf O O O Hf O Hf Hf O Hf O O Hf O Hf Hf O O Hf O O Hf O O Hf Hf O Hf O O O Hf O Hf O O Hf O Li Li Li Li O Li Li Li Li O O", "tags": "010010000000111110100001100110100011110101010110101010110010011000011110111212122212222222211122112221121221121212111212122211122111212111121221111111111111", "positions_angstrom": [[1.001, 0.464, 6.008], [0.879, 9.348, 9.827], [0.733, 9.462, 5.382], [10.414, 1.648, 5.667], [2.768, 8.953, 11.596], [9.079, 9.995, 8.346], [3.467, 5.588, 7.221], [7.79, 6.24, 5.02], [2.524, 7.428, 5.395], [0.857, 7.606, 7.333], [3.625, 1.691, 6.472], [9.263, 5.832, 5.603], [9.082, 1.916, 12.026], [4.175, 9.434, 12.403], [6.24, 1.971, 12.095], [7.469, 4.074, 11.77], [5.402, 8.463, 11.918], [1.061, 4.887, 7.57], [0.645, 0.163, 12.01], [0.24, 6.236, 7.963], [2.949, 3.075, 6.959], [9.174, 3.035, 7.7], [0.988, 7.881, 5.731], [8.08, 5.336, 10.995], [2.31, 3.787, 10.981], [4.939, 6.402, 5.072], [7.831, 2.153, 5.642], [0.026, 1.529, 11.346], [0.305, 6.424, 9.551], [4.55, 7.909, 7.152], [4.831, 1.781, 9.882], [6.599, 3.22, 7.7], [0.977, 0.293, 7.614], [2.572, 4.368, 7.833], [7.653, 2.506, 11.47], [0.058, 10.42, 8.881], [0.468, 6.232, 11.156], [7.428, 9.012, 10.201], [10.41, 6.859, 5.011], [3.974, 9.3, 13.96], [3.802, 6.824, 6.187], [7.745, 2.309, 9.871], [9.294, 2.764, 6.076], [8.094, 4.846, 9.422], [5.089, 1.95, 5.804], [6.352, 7.902, 10.732], [2.691, 3.99, 9.414], [7.906, 3.385, 8.677], [1.098, 2.761, 11.391], [3.947, 0.714, 7.706], [4.118, 0.561, 12.161], [9.305, 6.053, 7.227], [10.335, 1.238, 9.778], [6.349, 5.993, 7.182], [1.758, 5.264, 11.48], [4.709, 1.887, 11.475], [7.565, 9.588, 8.676], [6.233, 4.165, 5.245], [0.526, 7.721, 11.82], [6.339, 5.727, 5.576], [6.504, 0.295, 8.45], [4.949, 0.436, 8.944], [1.166, 9.196, 11.483], [2.498, 0.951, 5.56], [7.126, 8.416, 7.657], [6.422, 2.822, 6.113], [9.533, 4.225, 5.351], [7.262, 6.678, 11.337], [5.611, 7.161, 9.47], [3.635, 3.147, 11.752], [4.539, 9.622, 9.686], [5.906, 7.376, 7.887], [2.562, 2.104, 17.332], [9.61, 2.159, 17.402], [10.676, 5.858, 14.608], [9.585, 6.352, 21.151], [6.089, 7.371, 17.439], [2.581, 7.606, 19.567], [4.438, 8.774, 17.876], [2.584, -0.368, 19.762], [4.334, 9.018, 20.051], [6.084, 7.606, 19.569], [7.703, 4.638, 16.157], [0.837, 5.202, 21.575], [4.334, 2.396, 21.522], [9.584, 4.88, 19.765], [0.834, 7.642, 21.524], [6.082, 2.356, 19.566], [7.83, 2.394, 21.521], [7.833, 7.645, 21.526], [4.335, -0.045, 21.575], [4.594, 4.659, 14.155], [9.605, 3.677, 15.986], [2.641, 8.706, 16.149], [4.334, 3.767, 20.051], [0.834, 9.017, 20.053], [4.278, 3.462, 17.83], [2.51, 3.453, 15.716], [0.835, 2.394, 21.52], [7.833, -0.045, 21.58], [2.584, 2.357, 19.566], [7.834, 8.764, 17.946], [0.842, 1.012, 17.549], [4.335, 5.205, 21.578], [2.676, 6.012, 15.885], [9.583, 7.607, 19.569], [6.086, -0.369, 19.761], [0.753, -0.535, 16.101], [4.347, 6.237, 17.75], [6.083, 4.881, 19.762], [6.094, 3.36, 15.945], [7.834, 9.017, 20.055], [2.593, 0.683, 15.692], [2.586, 6.352, 21.149], [6.053, 2.036, 17.454], [0.898, 3.507, 17.867], [7.809, -0.452, 16.326], [9.583, -0.37, 19.766], [6.146, 8.689, 15.922], [6.085, 1.102, 21.149], [7.663, 4.843, 14.218], [9.584, 1.103, 21.151], [6.083, 6.352, 21.151], [7.832, 5.206, 21.575], [4.286, 0.926, 17.563], [4.36, -0.556, 16.134], [7.839, 0.956, 17.742], [0.835, -0.045, 21.576], [2.585, 1.104, 21.149], [9.44, 8.61, 15.874], [0.961, 9.282, 14.201], [2.622, 7.295, 17.498], [7.832, 3.768, 20.05], [0.746, 8.802, 17.88], [0.835, 3.768, 20.05], [6.132, 0.663, 15.837], [6.026, 5.968, 15.97], [0.717, 6.253, 17.496], [9.595, 7.479, 17.534], [2.587, 4.882, 19.759], [0.936, 4.819, 16.083], [4.33, 7.646, 21.521], [9.583, 2.356, 19.567], [4.346, 4.791, 16.155], [8.046, 6.24, 17.373], [3.078, 8.765, 9.436], [2.356, 10.45, 13.968], [10.343, 7.729, 14.321], [3.175, 3.632, 13.969], [9.595, 5.496, 11.609], [6.078, 5.913, 14.116], [6.166, 3.615, 14.079], [2.5, 7.933, 14.545], [9.393, 4.913, 13.778], [9.496, 0.703, 15.852], [7.802, 3.445, 17.91]]}, "run_times": ["melt and quench of 2 cells with the learned potential PET-MAD, 64 runs (156 atoms): 1,979 to 5,468 s each on 4 vCPUs (AMD EPYC, Intel Xeon).", "r²SCAN relaxation, 126 runs (156 atoms): 79 to 797 s each on 16 vCPUs (AMD EPYC, Intel Xeon).", "HSE06 single point, 4 runs (156 atoms): 360 to 636 s each on 16 vCPUs (AMD EPYC, Intel Xeon)."]}